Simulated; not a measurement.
{"formula": "Ca2Rh2B", "space_group": "C2/c", "property": "optical response and colour of a metal", "method": {"name": "r²SCAN", "program": "dft", "known_error": "In our tests on 21 metals, its reflectance near 633 nm missed the measured one by 4 percentage points in the median, but by 19 to 28 in copper, TiN and AuAl₂, and in an earlier test by 38 in VN."}, "notes": ["The spectrum is that of independent particles, without local fields or spin–orbit coupling. The free electrons' damping isn't calculated, but taken as 0.1 eV. The transitions between bands are smeared by 0.1 eV, and their lifetimes, which would smooth peaks and dips, are left out.", "A reflectance is a flat surface's at normal incidence, and the colour is that of its mirror reflection in daylight. They and ε are means over polarisations. The film is free-standing and has that mean ε, and the sunlight is AM1.5G. The sphere is far smaller than the wavelength, and a value for a range is a mean over photon energy.", "The lowest plasmon is taken as the first energy at which ε₁ rises through zero with an ε₂ under 2, or under 5 if that zero is sharp. The strongest peak of energy loss can lie far higher. Over 8 eV ε₁ often grazes zero, so the plasmon can be many eV wide, and another zero could have counted. Its energy hasn't been tested against measurement."], "values": {"unscreened_plasma_energy_of_free_electrons_eV": 3.09, "least_unscreened_plasma_energy_over_polarisations_eV": 2.43, "polarisation_of_plasmon_and_onset": "in the direction in which the crystal conducts best", "lowest_plasmon_eV": 11.08, "interband_onset_eV": null, "reflectance_percent": {"450 nm": 43, "550 nm": 51, "633 nm": 52, "650 nm": 52}, "permittivity_at_633_nm": {"ε1": 0.78, "ε2": 18}, "interband_ε2": {"0.5 eV": 43, "0.75 eV": 30, "1 eV": 19, "1.25 eV": 20, "1.5 eV": 18, "2 eV": 17, "3 eV": 9.5, "5 eV": 5.4}, "colour_CIELAB": {"L*": 77, "a*": -1, "b*": 8, "C*": 8}, "sunlight_absorbed_by_an_opaque_piece_percent": 48, "daylight_through_a_10_nm_film_percent": 31, "width_of_hyperbolic_range_eV": 0.0, "absorption_of_a_small_sphere_in_water_um2_per_um3": {"400 to 700 nm": 20, "700 to 1350 nm": 5.6}, "mean_interband_ε2_from_800_to_2500_nm": 24}, "structure": {"cell": {"a": 10.467, "b": 5.711, "c": 6.213, "beta": 100.98}, "sites": [["Ca", "8f", 0.1408, 0.1318, 0.1183], ["Rh", "8f", 0.1187, 0.3833, 0.5217], ["B", "4e", 0, 0.541, 0.25]], "relaxed_in": "r²SCAN", "starting_structure": "a calculated one from the Alexandria database"}, "ground_state": {"method": "r²SCAN", "program": "dft", "energy_above_hull_meV_per_atom": 54, "magnetic_order": "none"}, "notes_on_the_results": {"notes": ["The free electrons' plasma energy is 3.09 eV (4.0 nearly perpendicular to the ab plane, 2.6 at 9° from a and 2.4 along b). The plasmon is given for light polarised in the direction in which the crystal conducts best. That polarisation's ε₁ first rises through zero at 6.23 eV, but with an ε₂ of 4.1 that is too damped to count as a plasmon. With such a loss a zero counts only if its width is under a fifth of its energy, and this one's width is 3.92 eV. The lowest zero that is sharp, or has little loss, is the plasmon at 11.08 eV.", "For light polarised in the direction in which the crystal conducts best, the ε₂ of the transitions between bands is already over 1 at 0.3 eV, the lowest energy that is looked at, so no onset is given. A clear window, in which it stays under 1 just above the plasmon, is looked for only where the plasmon lies under 5 eV.", "At 633 nm, by axis, ε is −4.9 + 15i perpendicular to the ab plane, 2.4 + 18i along a and 4.9 + 20i along b. Depending on the polarisation, the reflectance runs from 50 to 56%, a contrast of 7 points by the unrounded values.", "The absorption of a small sphere of it in water has no strong, clear peak between 0.5 and 5 eV, but rises to 74 μm² per μm³ by 5 eV. The sphere's plasmon needs ε₁ near −3.5 and a small ε₂.", "From 0.47 eV to 3.91 eV, ε₁ is negative for one polarisation and positive for another, and that is the widest of several such stretches. But to count as hyperbolic it has to be larger in size than ε₂ in both, and no such range is 0.05 eV wide. Within that stretch it comes nearest at 0.96 eV, where ε is −36 + 30i perpendicular to the ab plane and 14 + 14i along b."]}, "run_times": {"this_property": ["r²SCAN single point with independent-particle optics (10 atoms, 360 k-points, 180-point k-mesh for the optics, 152 bands, k·p interpolation between the k-points): 42 s on 16 vCPUs (AMD EPYC)."]}}